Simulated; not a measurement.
{"material": "A free film of tetragonal (P4₂/nmc) Hf0.5Zr0.5O2 with (100) faces, 8 layers of cations thick, at its crystal's own lattice, with 3 × (H2O taken up) on each face of the cell", "series": ["A free film of tetragonal (P4₂/nmc) Hf0.5Zr0.5O2 with (100) faces, 8 layers of cations thick, at its crystal's own lattice, with both faces ended alike. What changes is the ending.", "A free film of a compound in the phase tetragonal (P4₂/nmc) with (100) faces, 8 layers of cations thick, at its crystal's own lattice, with 3 × (H2O taken up) on each face of the cell. What changes is the compound.", "A free film of Hf0.5Zr0.5O2 with faces that come from the fluorite cube's {110}, 8 layers of cations thick, at its crystal's own lattice, with 3 × (H2O taken up) on each face of the cell. What changes is the phase and its face.", "A free film of tetragonal (P4₂/nmc) Hf0.5Zr0.5O2 with (100) faces, 8 layers of cations thick, at its crystal's own lattice, with n × (H2O taken up) on each face of the cell. What changes is the number n."], "method": "Plane-wave PAW DFT in VASP 6.6.1, with static nuclei and a 600 eV cutoff, on a neutral periodic film of Hf8Zr8O38H12 with 14 Å of vacuum and a dipole correction. It was cut from the crystal's r²SCAN+rVV10 structure (indexed on a cell of 3.580, 3.580 and 5.181 Å at 90.0°, 90.0° and 90.0°), with a face of 5.181 × 7.160 Å at 90.0°. Hf and Zr fill alternate planes, which cross the film. Energies are on a 2×1 k-mesh that is shifted off Γ. Levels are on a 2×2 one with Γ, which can miss a band's edge, and so are HSE06's energies, as differences from r²SCAN+rVV10's. One-shot HSE06 is HSE06's energy and levels on r²SCAN+rVV10's orbitals, without self-consistency. There is no vibrational energy, substrate or electrode. The learned potential PET-MAD, with an electrostatic term of ours, relaxed 633 arrangements of a face on 1 cut of the crystal, with the inside held, and then 48 whole films. It also relaxed 13 starts made from the forms that like films take at another thickness or strain, in a smaller cell or in a like compound, or from its own with Hf and Zr exchanged. With steps from PET-MAD, r²SCAN+rVV10 relaxed 5 structures, and this is the lowest that keeps the phase. The others ended +0.01, +0.04, +0.07 and -0.22 eV from it. No larger cell was searched, and no other phase unless this film or a like one fell into it. Every atom was free, with no symmetry. The other functionals' values are single points on that structure and on its crystal's. By our own marks, a film keeps its phase if at most a twentieth of its middle layers' bonds break, as few are new, and as vectors they lie within 0.3 Å of the crystal's on average, and keep 40% of the differences between their lengths. A bond that moves by over 1.2 Å counts as broken.", "known_errors": ["r²SCAN+rVV10's adsorption energies of water, with no vibrations, against 10 heats measured on oxides' powders: 39% off on average (our mark is 25%), and 10 are too large in size; the changes between them are 59% off (mark 50%), and 26 of 33 go the right way. This missed our marks.", "r²SCAN+rVV10's adsorption energies of water and ammonia, with no vibrations, against 6 from thermal desorption off single faces of TiO2 and MgO: 24% off on average (our mark is 25%), and 5 are too large in size; the changes between them are 40% off (mark 50%), and 6 of 6 go the right way. This met our marks.", "r²SCAN+rVV10's surface energies with water, against 7 measured on powders: 62% off on average (our mark is 25%), and 0 are too large in size; the changes between them are 92% off (mark 50%), and 13 of 17 go the right way. This missed our marks.", "The crystals' ionisation energies in HSE06, one-shot or self-consistent, against 9 from photoemission on oxides and GaN: 7% off on average (our mark is 10%), and 3 are too large in size; the changes between them are 71% off (mark 50%), and 24 of 27 go the right way. This missed our marks.", "A search with twice the effort, from another seed, found a lower form, by over 0.02 J/m², in 3 of 34 films with an ending or moved ions that keep their phase. The largest gain was 0.09 J/m², or 8% of their mean surface energy.", "The records give the forms so found, but a film with no such start may have missed as much.", "With hydrogen on the faces, the levels depend on which of several nearly tied arrangements is lowest. In 33 of our first 94 watered films with several forms, those within 0.1 eV of each other differed by over 0.5 eV in the vacuum's step, and by up to 1.9 eV, or 30% of an ionisation energy.", "In PBEsol, Quantum ESPRESSO's energies for each area differ from VASP's by 1.1% on average, in 82 of our bare films.", "On average over the 306 of our bare Hf0.5Zr0.5O2 films that had both, one-shot HSE06 differs from self-consistent HSE06 by 0.2% in the energy for each area, +0.05 eV (+0.6%) in the ionisation energy and +0.13 eV (+2.4%) in the gap."], "doubts": ["Some of these results are doubtful; see the notes after them."], "thickness_at_the_crystal's_density_nm": 1.43, "r²SCAN+rVV10_phase": "Of the 96 bonds that its middle has as cut, it has broken 2, and it has made 0 new. As vectors they lie 0.19 Å from the crystal's, and have 91% of the differences between their lengths. The coordination there is 6.7. So it keeps its phase. It is only metastable, as another film that was found lies 0.22 eV a cell (14 meV per cation) lower in r²SCAN+rVV10, at the same lattice. Of the 96 bonds that that one's middle has as cut, it has broken 8, and it has made 0 new. As vectors they lie 0.47 Å from the crystal's, and have 12% of the differences between their lengths. The coordination there is 6.2. So it has left its phase, as it was cut. Of the compound's crystals that we calculated, each turned and strained to fit, the nearest to its middle is tetragonal (P4₂/nmc), with the atoms a root-mean-square 0.22 Å off, and the next is non-polar orthorhombic (Pbcn), at 0.42 Å. That is no close fit.", "energies": {"about": "The film's energy over that of its crystal and the gases, for the area of its two faces, so it's their mean. The cell takes up 6 H2O, as free molecules at 0 K.", "surface_energy_J_per_m2": {"r²SCAN+rVV10": -0.162, "r²SCAN": -0.243, "PBEsol": -0.304, "LDA": -0.516, "one-shot HSE06": -0.182}, "the_compound's_usual_phase": "monoclinic (P2₁/c)", "the_film's_energy_over_that_phase's_crystal_and_the_gases_meV_per_cation": {"r²SCAN+rVV10": 47.8, "r²SCAN": 43.3, "PBEsol": 18.7, "LDA": -64.7, "one-shot HSE06": 72.8}, "its_own_crystal's_part_of_that_meV_per_cation": {"r²SCAN+rVV10": 94.5, "r²SCAN": 113.7, "PBEsol": 106.7, "LDA": 84.5, "one-shot HSE06": 125.5}, "coverage": "8.09 × (H2O taken up) per nm²", "energy_of_the_change_from_the_bare_film_eV": {"for": "each (H2O taken up)", "r²SCAN+rVV10": -1.592, "r²SCAN": -1.458, "PBEsol": -1.431, "LDA": -1.812, "one-shot HSE06": -1.332, "methods_agree_on_the_sign": "yes"}}, "r²SCAN+rVV10_stress": {"about": "The film's stress beyond its crystal's, as the mean of its two faces. It's positive where a face would shrink, and x is along the cell's first axis.", "surface_stress_N_per_m": {"xx": -0.73, "yy": 2.37, "xy": 0.71}}, "levels_eV": {"the_top's_vacuum_over_the_bottom's": {"r²SCAN+rVV10": -0.01, "r²SCAN": -0.01, "PBEsol": -0.02, "LDA": -0.01}, "about_the_edges": "Against the vacuum beside each face. The film's own edges are its last filled and first empty levels, wherever in the film they lie. The crystal's edges are those of the bulk, placed by the mean potential at the middle layers' cations, so they leave out surface states and confinement.", "the_film's_own_edges": {"r²SCAN+rVV10": {"top": {"ionisation_energy": 6.54, "electron_affinity": 1.88}, "bottom": {"ionisation_energy": 6.55, "electron_affinity": 1.9}, "gap": 4.66}, "one-shot HSE06": {"top": {"ionisation_energy": 7.28, "electron_affinity": 1.37}, "bottom": {"ionisation_energy": 7.29, "electron_affinity": 1.38}, "gap": 5.91}}, "the_crystal's_edges": {"r²SCAN+rVV10": {"top": {"ionisation_energy": 6.63, "electron_affinity": 1.82}, "bottom": {"ionisation_energy": 6.64, "electron_affinity": 1.83}, "gap": 4.81}, "one-shot HSE06": {"top": {"ionisation_energy": 7.33, "electron_affinity": 1.32}, "bottom": {"ionisation_energy": 7.35, "electron_affinity": 1.33}, "gap": 6.01}}, "change_in_the_crystal's_ionisation_energy_from_the_bare_film_as_the_faces'_mean": {"r²SCAN+rVV10": -0.59, "one-shot HSE06": -0.59, "methods_agree_on_the_sign": "yes"}}, "r²SCAN+rVV10_structure": {"about": "Coordinations are Hoppe's effective ones, with their weighted bond lengths. An anion's charge is Bader's, with its hydrogens'. A face's anions are those down to 1.2 Å under its outer layer of cations.", "space_group_within_0.05_A": "P1", "its_cut_leaves_two_like_faces": true, "the_crystal": {"coordination": 6.7, "bond_A": 2.15, "bader_charge_e": 2.68, "anions": ["8 O on 4 cations at 2.22 Å, -1.34 e"]}, "layers_of_cations_from_the_top": {"coordination": [6.3, 7.1, 6.6, 6.8, 6.8, 6.6, 7.1, 6.3], "bond_A": [2.113, 2.162, 2.145, 2.155, 2.154, 2.148, 2.164, 2.114], "bader_charge_e": [2.65, 2.68, 2.67, 2.68, 2.68, 2.67, 2.68, 2.65]}, "spacings_between_them_A": [1.502, 1.999, 1.681, 1.883, 1.684, 1.996, 1.5], "their_changes_from_the_crystal's_percent": [-16.1, 11.6, -6.1, 5.2, -5.9, 11.5, -16.2], "each_face's_anions_and_any_foreign_ones_inside": {"top": ["3 O on 3 cations at 2.11 Å, -1.32 e", "1 OH on 1 cation at 2.05 Å, -0.69 e", "1 OH on 2 cations at 2.22 Å, -0.71 e", "1 OH2 on 0 cations, +0.00 e", "1 OH2 on 1 cation at 2.29 Å, +0.01 e"], "bottom": ["3 O on 3 cations at 2.11 Å, -1.32 e", "1 OH on 1 cation at 2.05 Å, -0.69 e", "1 OH on 2 cations at 2.23 Å, -0.71 e", "1 OH2 on 0 cations, +0.00 e", "1 OH2 on 1 cation at 2.28 Å, +0.01 e"]}, "cell_A": [[5.181, 0.0, 0.0], [0.0, 7.16, 0.0], [0.0, 0.0, 31.7]], "fractional_positions": {"H": "0.4537 0.3181 0.7796; 0.9349 0.7341 0.7752; 0.9049 0.2449 0.7722; 0.0475 0.0508 0.7621; 0.6189 0.4306 0.7485; 0.6470 0.0283 0.7253; 0.8573 0.7172 0.2704; 0.9747 0.3313 0.2476; 0.4333 0.7038 0.2349; 0.2541 0.5216 0.2253; 0.5313 0.0147 0.2205; 0.7935 0.4525 0.2204", "O": "0.6237 0.3716 0.7763; 0.0662 0.1900 0.7604; 0.9978 0.8160 0.7534; 0.2995 0.4935 0.7007; 0.7081 0.0777 0.6989; 0.8130 0.4954 0.6983; 0.2237 0.9909 0.6885; 0.8139 0.7686 0.6449; 0.3293 0.2670 0.6382; 0.3210 0.7264 0.6380; 0.8266 0.2524 0.6372; 0.2191 0.0010 0.5872; 0.6938 0.5205 0.5861; 0.7180 0.9951 0.5822; 0.1844 0.4962 0.5755; 0.2976 0.7603 0.5285; 0.7959 0.2568 0.5274; 0.7961 0.7467 0.5257; 0.2982 0.2402 0.5253; 0.1998 0.5110 0.4713; 0.7017 0.0062 0.4711; 0.7021 0.4941 0.4696; 0.2005 0.9903 0.4683; 0.3130 0.2545 0.4215; 0.7795 0.7566 0.4149; 0.8019 0.2331 0.4105; 0.2782 0.7492 0.4093; 0.6750 0.5036 0.3595; 0.1774 0.0264 0.3588; 0.1718 0.4813 0.3584; 0.6844 0.9804 0.3520; 0.2732 0.7596 0.3094; 0.6813 0.2549 0.2994; 0.7863 0.6760 0.2969; 0.1956 0.2575 0.2954; 0.4790 0.9337 0.2431; 0.4234 0.5635 0.2367; 0.9669 0.4026 0.2213", "Hf": "0.0710 0.7236 0.6934; 0.5658 0.4983 0.6481; 0.0148 0.2446 0.5800; 0.5085 0.9998 0.5272; 0.9896 0.7512 0.4696; 0.4839 0.5055 0.4168; 0.9316 0.2523 0.3488; 0.4247 0.0269 0.3036", "Zr": "0.0622 0.2542 0.6897; 0.5146 0.9975 0.6403; 0.0066 0.7479 0.5823; 0.4982 0.5019 0.5291; 0.9994 0.2491 0.4678; 0.4906 0.0022 0.4144; 0.9817 0.7514 0.3564; 0.4375 0.4961 0.3070"}}, "notes_on_the_results": {"doubts": ["The bare film that its change counts from is only metastable, 0.30 J/m² over one that has left the phase, in r²SCAN+rVV10.", "No barrier towards the lower film was calculated, so this one may only rest on a shoulder on the way there.", "Some of its molecules are on no cation, and can turn at little cost, so its levels and the vacuum's step are those of just one of many nearly tied arrangements."]}, "run_times": ["a crystal's r²SCAN+rVV10 relaxation in VASP, with steps from PET-MAD, 6 runs (12 to 24 atoms): 246 to 776 s each on 16 vCPUs (AMD EPYC, Intel Xeon).", "a search of the faces with the learned potential PET-MAD, 5 runs (48 to 66 atoms): 225 to 810 s each on 16 vCPUs (AMD EPYC, Intel Xeon).", "a film's r²SCAN+rVV10 relaxation in VASP, with steps from PET-MAD, 11 runs (48 to 66 atoms): 523 to 2,118 s each on 16 vCPUs (AMD EPYC, Intel Xeon).", "relaxations with the learned potential PET-MAD, 6 runs (48 to 66 atoms): 41 to 115 s each on 8 vCPUs (AMD EPYC, Intel Xeon).", "a film's single points in VASP, in r²SCAN+rVV10, r²SCAN, PBEsol and the LDA, with Bader's charges by critic2, 2 runs (48 to 66 atoms): 648 to 1,341 s each on 16 vCPUs (AMD EPYC).", "a film's one-shot HSE06 single point in VASP, after one in r²SCAN+rVV10, 2 runs (48 to 66 atoms): 612 to 1,221 s each on 16 vCPUs (AMD EPYC).", "a crystal's single points in VASP, in r²SCAN+rVV10, r²SCAN, PBEsol and the LDA, with Bader's charges by critic2 (12 atoms): 167 s on 8 vCPUs (AMD EPYC).", "a crystal's one-shot HSE06 single point in VASP, after one in r²SCAN+rVV10, 3 runs (12 atoms): 121 to 210 s each on 8 vCPUs (AMD EPYC, Intel Xeon).", "a crystal's single points in VASP, in r²SCAN+rVV10, r²SCAN, PBEsol and the LDA, with Bader's charges by critic2, 2 runs (12 atoms): 173 to 322 s each on 16 vCPUs (AMD EPYC).", "a film's HSE06 single point in VASP, after one in r²SCAN+rVV10 (48 atoms): 4,348 s on 32 vCPUs (AMD EPYC).", "a crystal's HSE06 single point in VASP, after one in r²SCAN+rVV10 (12 atoms): 1,375 s on 32 vCPUs (AMD EPYC).", "a molecule's r²SCAN+rVV10 relaxation in VASP, and its single points in the other functionals (3 atoms): 457 s on 16 vCPUs (AMD EPYC)."]}